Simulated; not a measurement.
{"formula": "Ni2GaGe", "space_group": "P2_1", "property": "plasma frequency and Fermi velocity", "method": {"name": "r²SCAN", "program": "The DFT code and BoltzTraP2 26.3.1", "known_error": "In our tests on 28 metals, its plasma frequencies missed the measured ones by 13% in the median and were mostly too high, most of all in the magnets Fe and FeSn, at 1.7 and 2.6 times the measured."}, "notes": ["BoltzTraP2 interpolated the bands from 550 irreducible k-points. The sums over the Fermi surface are at 300 K, without spin–orbit coupling. The plasma frequency is Drude's, unscreened. All electrons are taken to have one mean free path λ, which isn't calculated. Correlations that make electrons heavier are left out."], "values": {"plasma_frequency_eV": 3.99, "rms_fermi_velocity_1e5_m_per_s": 4.2, "resistivity_times_mean_free_path_1e-16_ohm_m2": 14.6, "lowest_plasma_frequency_eV": 3.78, "highest_plasma_frequency_eV": 4.13, "resistivity_times_mean_free_path_along_best_axis_1e-16_ohm_m2": 13.6, "resistivity_times_mean_free_path_along_worst_axis_1e-16_ohm_m2": 16.9}, "structure": {"cell": {"a": 4.613, "b": 4.629, "c": 4.64, "beta": 91.53}, "sites": [["Ni", "2a", 0.1044, 0, 0.1481], ["Ni", "2a", 0.3879, 0.7817, 0.6359], ["Ga", "2a", 0.41, 0.2956, 0.8489], ["Ge", "2a", 0.0969, 0.4828, 0.3372]], "relaxed_in": "r²SCAN", "starting_structure": "a calculated one, made by putting other elements into a structure from the Materials Project or the Crystallography Open Database and relaxing it with the learned potential PET-OMat"}, "ground_state": {"method": "r²SCAN", "program": "dft", "energy_above_hull_meV_per_atom": 61, "magnetic_order": "none"}, "notes_on_the_results": {"notes": ["The plasma frequency is 4.13 eV along b, 4.05 at 12° from c and 3.78 at 12° from the normal to the bc plane, with a root mean square of 3.99. On their own k-mesh, these sums have 0.43 states per eV and atom at the Fermi level.", "The resistivity times λ is 13.6 × 10⁻¹⁶ Ω m² at 21° from [10−1], 13.8 along b and 16.9 at 21° from [101], with a harmonic mean of 14.6."]}, "run_times": {"this_property": ["r²SCAN single point with band energies, 3 runs (8 atoms, 432 k-points): from 11 s (bands at 200 k-points) to 20 s (bands at 550 k-points) on 16 vCPUs (AMD EPYC), summing to 47 s.", "BoltzTraP2, band interpolation and Boltzmann transport, 2 runs (8 atoms, 4 bands): 3 s (200 irreducible k-points) and 3 s (550 irreducible k-points) on 4 vCPUs (AMD EPYC).", "Together these used 13 vCPU-minutes."]}}